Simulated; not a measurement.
{"formula": "K3Ce2YO6", "space_group": "C2/m", "property": "orbital make-up of the electronic states", "method": {"name": "r²SCAN+U (U = 1 eV on Ce), with Löwdin's projections of the states", "program": "dft", "known_error": "We haven't tested it with a U on an f shell, and without a U another choice of orbitals often changes a share by 10 to 60% of itself, and typically moves a centre by 0.1 eV, or by 0.3 for an early metal's d and 0.7 for a metal's p."}, "notes": ["The DFT code projects the states on free atoms' orbitals, made orthogonal by Löwdin's method, and our own script averages over energy, so counts and shares are approximate.", "A shell's centre is the mean energy of the middle 80% of its filled states, over all its element's atoms, and its marks are the means around their 10% and 90% points. Its count includes its share of the bonds, so a formally empty shell has one too.", "What a shell has below the lowest energy that is counted, as in the 2s bands of N, O and F, is left out, so its count can be short.", "Energies are from the valence-band top, and states are counted down to −12 eV, or −17 for K 3p. A shell may have gaps between its marks, so its centre is a mean and needn't be a level. Weight in a distant band can pull a mark far out, and the centre too.", "The U lowers the filled states of the shell that it acts on and raises the empty ones, so these figures depend on its size.", "The shares of the highest filled and the lowest empty state are means over any states that are degenerate with them. Those within 0.3 eV can differ, since a flatter band nearby can outweigh that state.", "The rest of the states lies in shells that aren't named, such as most elements' outer s, or in no orbital, as between the atoms. Most metals' empty p shells aren't projected on, so their neighbours' counts and shares take in part of that weight.", "The d shells of Ce and Y are wide enough to take in part of the neighbours' states, so their weight in the filled states can be too high.", "These states are calculated without spin–orbit coupling, which would split Ce 4f.", "The remaining notes are on the crystal's structure and ground state.", "In our tests on UO₂, CeO₂ and CeF₃, the gap in r²SCAN+U was about 1 to 3 eV too narrow (against the measured gaps in Chen and Kaltsoyannis, J. Phys. Chem. C 126, 11426, 2022; Lukens et al., Chemical Science, 2023; and Itoh et al., Journal of Luminescence, 2009).", "r²SCAN+U can choose the wrong magnetic order, or give one to a crystal that really has none."], "caution": "The crystal's structure or ground state is in some doubt; see the notes after the results.", "structure": {"cell": {"a": 6.222, "b": 10.776, "c": 6.545, "beta": 108.47}, "sites": [["K", "2a", 0, 0, 0], ["K", "4g", 0, 0.3354, 0], ["Ce", "4h", 0, 0.1668, 0.5], ["Y", "2d", 0, 0.5, 0.5], ["O", "4i", 0.2419, 0, 0.6898], ["O", "8j", 0.2241, 0.3393, 0.6902]], "relaxed_in": "r²SCAN+U (U = 1 eV on Ce)", "starting_structure": "a calculated one from the Alexandria database"}, "values": {"filled_shells": {"K 3p": {"electrons_per_atom": 5.9, "centre_eV": -15.24, "lower_mark_eV": -15.5, "upper_mark_eV": -15.1}, "Ce 5d": {"electrons_per_atom": 1.2, "centre_eV": -4.47, "lower_mark_eV": -5.0, "upper_mark_eV": -3.6}, "Ce 4f": {"electrons_per_atom": 1.2, "centre_eV": -0.44, "lower_mark_eV": -3.5, "upper_mark_eV": 0.0}, "Y 4d": {"electrons_per_atom": 1.2, "centre_eV": -4.37, "lower_mark_eV": -4.9, "upper_mark_eV": -3.5}, "O 2p": {"electrons_per_atom": 5.0, "centre_eV": -3.94, "lower_mark_eV": -4.8, "upper_mark_eV": -3.2}}, "shares_within_0.3_eV_of_the_valence_band_top_percent": {"Ce 4f": 98, "the rest": 1}, "shares_within_0.3_eV_of_the_conduction_band_bottom_percent": {"Ce 5d": 48, "Y 4d": 15, "O 2p": 7, "Ce 4f": 4, "the rest": 26}, "shares_of_the_highest_filled_state_percent": {"Ce 4f": 99}, "shares_of_the_lowest_empty_state_percent": {"Ce 5d": 50, "Y 4d": 16, "O 2p": 6, "the rest": 28}}, "ground_state": {"method": "r²SCAN+U", "program": "dft", "energy_above_hull_meV_per_atom": 6, "magnetic_order": "antiferromagnetic"}, "notes_on_the_results": {"notes": ["The highest energy at which K 3p holds most of the states is −15.04 eV, and the next band begins 9.65 eV above that.", "The remaining notes are on the crystal's structure and ground state.", "The electrons with a U may settle in several states, and this is the lowest that a search found in this cell."]}, "run_times": {"this_property": ["r²SCAN+U single point with density of states (12 atoms, 100 k-points, 1,089-point k-mesh for the density of states, spin-polarised): 2.5 min on 16 vCPUs (Intel Xeon)."]}}